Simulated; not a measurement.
{"material": "Ba on ZnS(110)", "family": "semiconductors under one contact", "design": {"semiconductor": "ZnS", "face": "(110)", "contact": "Ba"}, "name": "Ba on ZnS(110)", "semiconductor": "ZnS", "semiconductor_face": "(110)", "contact": "Ba", "contact_structure": "bcc", "contact_space_group": "Im-3m", "spin": "none, so any magnetic order is left out", "terminating_element": null, "segregated_element": null, "method": "Periodic cells of alternating semiconductor and contact, each with two interfaces and its own orientation of the contact, which takes the strain. The learned potential PET-MAD chose each cell's endings and arrangement. Our DFT code then relaxed all but the semiconductor's middle in r²SCAN (PAW, 480 eV). A barrier joins r²SCAN's Fermi level to the bulk's HSE06 band edges through the electrostatic potential in that middle, with spin–orbit coupling in the valence edge. It and the interface energy are means of the cell's two interfaces. The interface energy is against the bulk semiconductor and the strained contact, whose strain energy is the learned potential's, at the chemical potentials given, which are in the middle of any range that is left free, and against the pure element for any added atoms. That with no reservoir has each cell at the potentials that favour it least, of those that the two crystals allow. A relaxation has settled once its forces are under 0.12 eV/Å and the next step promises under 0.03 eV, or once they are under 0.35 eV/Å and two steps have gained under 0.03 eV.", "check_against_measurements": {"summary": "The calculated electron barriers were compared with 84 published values, for cleanly laid metals and a few silicides on 16 semiconductors, and their difference between two semiconductors under one contact was 0.42 eV off (root mean square), or 0.38 eV without two partly finished cases. Diamond, SiC, GaN and ZnO were then set aside, as their barriers had been 0.6 to 1.2 eV off in separate checks of changing the contact, and on the other eleven it was 0.30 eV off, against 0.58 eV for predicting none, with barriers that were 0.16 eV too low on average, and nearly 0.4 eV on ZnS, ZnTe and CdTe. The difference between two contacts on one III–V crystal was worse than predicting none, and so was that between two nitrides or other such compounds on Si or Ge. On Ge, counting a later comparison, six of the seven contacts that were calculated under 0.35 eV measure 0.49 to 0.60. The ordered alloys, InAs, GaSb, AlSb, AlP, BP, BAs, BeTe, CdSe, the polar faces of CdS, compound contacts on any of these but Si and Ge, hole barriers, interface energies and the effect of changing the face are unchecked.", "properties": {"electron barrier": {"bar": "missed, with an error in a change of 0.42 eV, against a bar of 0.40 and 1.50 for predicting no change, once two partly finished cases are counted", "least_change_taken_as_resolved": "0.45 eV"}}, "failed": {"a barrier's change between two contacts on one III–V crystal": "an error in a change of 0.22 eV, against a bar of 0.40 and 0.17 for predicting no change", "a barrier's change between two nitrides or other such compounds on Si or Ge": "an error in a change of 0.36 eV, against a bar of 0.40 and 0.26 for predicting no change"}}, "notes": ["every interface is clean and at 0 K; the search lets the outer 3 to 4 Å of each crystal mix, which for a reactive metal can take up most or all of the contact, as that may be only 11 Å thick", "the search is short and can miss the lowest arrangement, and the barriers have no image lowering or band bending", "the k-mesh is shifted to leave out the zone's centre, so states at a band's very edge aren't sampled; a negative barrier means that the Fermi level lies in the band, and its size is rough", "VASP supplied the band edges' small steps from the k-mesh to the true extrema, and the spin–orbit shift"], "caution": "Some of these results are doubtful; see the notes after them.", "electron_barrier_eV": 1.1, "hole_barrier_eV": 2.26, "hse06_band_gap_eV": 3.36, "interface_energy_J_per_m2": -4.95, "interface_energy_with_no_reservoir_J_per_m2": -3.61, "values_are": "means over the cells", "cells_without_a_result": 0, "barrier_standard_error_eV": 1.16, "barrier_standard_error_is": "from the difference between a cell's two interfaces", "chemical_potentials_against_the_elements_eV": {"Zn": -0.98, "S": -0.98, "Ba": 0.0}, "cells": [{"contact_face": "(110)", "contact_strains_percent": [6.3, 6.3], "area_angstrom2": 41.1, "formula": "Ba11S31Zn24", "electron_barrier_eV": 1.1, "hole_barrier_eV": 2.26, "interface_energy_J_per_m2": -4.95, "rough_electron_barriers_at_the_semiconductors_upper_and_lower_faces_from_the_field_in_its_middle_eV": [2.25, -0.06], "depth_of_the_deepest_atom_whose_bonding_differs_from_the_bulks_angstrom": 3.8, "k_mesh": [6, 4, 1], "largest_force_eV_per_angstrom": 0.118, "relaxation_settled": true, "thickest_mixed_layer_angstrom": 6.8, "contact_atoms": 11, "contact_atoms_over_3.6_angstrom_from_the_semiconductors": 0, "structure_from_the_learned_potential": {"lattice_angstrom": [[0.0, 5.388, 0.0], [-7.62, 0.0, 0.0], [1.075, -0.807, 41.851]], "species": ["S", "S", "S", "Ba", "Ba", "S", "S", "S", "Zn", "Zn", "Zn", "Zn", "S", "S", "S", "S", "Zn", "Zn", "S", "S", "Zn", "Zn", "S", "S", "Zn", "Zn", "S", "S", "Zn", "Zn", "S", "S", "Zn", "Zn", "S", "S", "Zn", "Zn", "S", "S", "Zn", "Zn", "S", "S", "Zn", "Zn", "Zn", "Zn", "S", "S", "Zn", "Zn", "Ba", "S", "S", "Ba", "Ba", "S", "S", "Ba", "Ba", "S", "Ba", "Ba", "Ba", "Ba"], "cartesian_positions_angstrom": [[-0.252, 4.425, -17.277], [-3.433, 1.727, -15.7], [-7.918, 1.827, -13.47], [-3.289, 1.662, -12.533], [-7.121, 3.67, -11.19], [-4.097, 4.346, -11.704], [-5.727, 1.406, -9.616], [-1.926, 1.458, -9.672], [-3.814, 5.335, -9.598], [-0.052, 0.576, -8.786], [-5.635, 2.688, -7.62], [-1.986, 2.7, -7.64], [-3.812, 4.1, -7.658], [-7.624, 4.007, -7.67], [-5.714, 1.349, -5.747], [-1.902, 1.354, -5.763], [-3.805, 0.006, -5.678], [0.002, -0.001, -5.662], [-3.81, 4.041, -3.81], [0.0, 4.041, -3.81], [-1.905, 2.694, -3.81], [-5.715, 2.694, -3.81], [-1.905, 1.347, -1.905], [-5.715, 1.347, -1.905], [0.0, 0.0, -1.905], [-3.81, 0.0, -1.905], [0.0, 4.041, 0.0], [-3.81, 4.041, 0.0], [-5.715, 2.694, 0.0], [-1.905, 2.694, 0.0], [-5.715, 1.347, 1.905], [-1.905, 1.347, 1.905], [-3.81, 0.0, 1.905], [0.0, 0.0, 1.905], [-3.81, 4.041, 3.81], [0.0, 4.041, 3.81], [-1.905, 2.694, 3.81], [-5.715, 2.694, 3.81], [-1.878, 1.358, 5.764], [-5.743, 1.348, 5.745], [-0.008, -0.031, 5.714], [-3.804, 0.054, 5.645], [-3.799, 4.041, 7.5], [-0.014, 4.046, 7.729], [-5.684, 2.704, 7.618], [-1.938, 2.673, 7.677], [-0.044, 0.4, 9.211], [-3.811, 5.034, 9.552], [-5.632, 1.363, 9.622], [-2.026, 1.409, 9.754], [-5.19, 3.315, 10.907], [-2.641, 3.358, 11.1], [-4.289, 0.56, 12.673], [-6.022, 3.348, 13.006], [-2.1, 3.564, 13.32], [-0.354, 0.902, 14.255], [-3.985, 3.317, 15.772], [-5.301, 0.641, 15.588], [-1.473, 1.086, 17.287], [-1.777, 3.707, 19.023], [-6.171, 0.858, 18.446], [-4.787, 3.539, 18.847], [-1.136, 0.914, 23.236], [-5.262, 3.583, 21.885], [-0.912, 3.605, 26.936], [-5.328, 0.919, 25.624]]}, "structure_relaxed_in_r2scan": {"lattice_angstrom": [[0.0, 5.388, 0.0], [-7.62, 0.0, 0.0], [1.37, -1.061, 41.894]], "species": ["S", "S", "S", "Ba", "Ba", "S", "S", "S", "Zn", "Zn", "Zn", "Zn", "S", "S", "S", "S", "Zn", "Zn", "S", "S", "Zn", "Zn", "S", "S", "Zn", "Zn", "S", "S", "Zn", "Zn", "S", "S", "Zn", "Zn", "S", "S", "Zn", "Zn", "S", "S", "Zn", "Zn", "S", "S", "Zn", "Zn", "Zn", "Zn", "S", "S", "Zn", "Zn", "Ba", "S", "S", "Ba", "Ba", "S", "S", "Ba", "Ba", "S", "Ba", "Ba", "Ba", "Ba"], "cartesian_positions_angstrom": [[-0.293, 4.694, -17.205], [-3.558, 1.848, -15.71], [-8.053, 2.224, -13.453], [-3.383, 1.793, -12.432], [-7.198, 3.89, -10.963], [-4.228, 4.458, -11.781], [-5.677, 1.424, -9.699], [-1.887, 1.328, -9.753], [-3.813, 5.337, -9.6], [0.017, 0.842, -8.438], [-5.661, 2.631, -7.639], [-1.913, 2.605, -7.69], [-3.782, 4.025, -7.692], [-7.607, 4.004, -7.676], [-5.67, 1.33, -5.71], [-1.933, 1.34, -5.72], [-3.794, -0.044, -5.712], [0.003, 0.023, -5.692], [-3.81, 4.041, -3.81], [0.0, 4.041, -3.81], [-1.905, 2.694, -3.81], [-5.715, 2.694, -3.81], [-1.905, 1.347, -1.905], [-5.715, 1.347, -1.905], [0.0, 0.0, -1.905], [-3.81, 0.0, -1.905], [0.0, 4.041, 0.0], [-3.81, 4.041, 0.0], [-5.715, 2.694, 0.0], [-1.905, 2.694, 0.0], [-5.715, 1.347, 1.905], [-1.905, 1.347, 1.905], [-3.81, 0.0, 1.905], [0.0, 0.0, 1.905], [-3.81, 4.041, 3.81], [0.0, 4.041, 3.81], [-1.905, 2.694, 3.81], [-5.715, 2.694, 3.81], [-1.937, 1.343, 5.692], [-5.756, 1.382, 5.743], [-0.02, 0.019, 5.715], [-3.862, 0.03, 5.726], [-3.903, 4.006, 7.557], [-0.077, 4.11, 7.605], [-5.845, 2.681, 7.725], [-1.943, 2.691, 7.594], [-0.167, -0.035, 9.684], [-3.172, 4.756, 9.604], [-5.978, 1.54, 9.765], [-1.964, 1.504, 9.59], [-6.749, 3.45, 10.975], [-1.659, 3.604, 11.052], [-4.014, 1.276, 12.096], [-5.458, 3.916, 12.828], [-1.621, 2.945, 13.349], [-0.07, 0.269, 14.028], [-3.762, 3.697, 15.394], [-5.072, 1.021, 15.413], [-1.238, 0.198, 17.299], [-1.709, 2.969, 18.788], [-5.9, 0.639, 18.174], [-4.696, 3.346, 18.91], [-1.054, 0.568, 23.333], [-5.126, 3.454, 21.914], [-0.777, 3.456, 27.024], [-5.188, 0.918, 25.778]]}}], "notes_on_the_results": {"notes": ["in cell 1 the two interfaces together are rich in the semiconductor's anions, as the search could choose among a face's endings and add atoms; a real contact with fewer to draw on could have another barrier", "in cell 1 none of the contact's atoms is clear of the semiconductor's, so the Fermi level is the reacted layer's, which needn't be a metal", "at electron barriers under 0.21 eV the Fermi level is inside r²SCAN's own conduction band, whose electrons may hold the barrier up", "in its cell the two crystals have mixed, so the interface isn't abrupt: the barrier there is that of the mixed layer found, and not of the contact's own crystal and face, and the interface energy includes the heat of that reaction, as far as this thin cell and short search let it go", "the search could add or remove atoms at the chemical potentials given, as if from a reservoir, and the interface energy includes what that gained; had the two crystals been their only source, with pure elements left over, the same cells would give −3.61 J/m², or less if those elements reacted in turn", "in cell 1 the thin contact has sheared, changed its structure or lost its order, as most atoms in its middle have left its crystal's sites, and the interface energy includes what that gained", "the calculated gap is 0.2 to 0.4 eV narrower than the measured one"]}, "run_times": ["structure search with the learned potential PET-MAD, 3 runs (66 to 129 atoms): 391 to 605 s each on 16 vCPUs (AMD EPYC).", "r²SCAN relaxation in our DFT code (66 atoms): 188 s on 16 vCPUs (AMD EPYC).", "r²SCAN single point in our DFT code (66 atoms): 278 s on 16 vCPUs (Intel Xeon)."]}